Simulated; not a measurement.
{"formula": "VRh4Zn2Ge", "space_group": "P4/mmm", "property": "altermagnetism and spin splitting", "method": {"name": "r²SCAN", "program": "dft", "known_error": "Its classing of a given order agreed with a second analysis for all 137 antiferromagnets in our tests, so it is as sure as the calculated order and structure."}, "notes": ["In the calculated order, spins are opposed in all of the V–V pairs at 4.23 Å and in none at 5.98 Å. The real crystal's pattern can be another.", "The remaining notes are on the crystal's structure and ground state.", "r²SCAN can give a metal moments that are too large, or that the real one lacks, and can choose the wrong order."], "structure": {"cell": {"a": 4.229, "c": 6.018}, "sites": [["V", "1a", 0, 0, 0], ["Rh", "4i", 0, 0.5, 0.2551], ["Zn", "1b", 0, 0, 0.5], ["Zn", "1c", 0.5, 0.5, 0], ["Ge", "1d", 0.5, 0.5, 0.5]], "relaxed_in": "r²SCAN", "starting_structure": "a calculated one from the Open Quantum Materials Database"}, "values": {"is_altermagnet": false, "largest_spin_moment_within_a_sphere_μB": 1.28}, "ground_state": {"method": "r²SCAN", "program": "dft", "energy_above_hull_meV_per_atom": 27, "magnetic_order": "antiferromagnetic"}, "notes_on_the_results": {"notes": ["It isn't an altermagnet, since a translation takes one spin's atoms to the other's, which makes the two spins' bands the same at every k-point. None of the orders that were searched is one."]}}